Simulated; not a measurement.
{"material": "amorphous Si₀.₉Al₀.₁N₁.₃ on Ga₂AsSb", "family": "amorphous insulators on silicon, germanium and other cubic channels", "design": {"channel": "Ga2AsSb", "host": "Si", "guest": "Al", "share": 0.1, "nitrogen": 1}, "what": "one cell of amorphous Si₀.₉Al₀.₁N₁.₃", "formula": "Al6N74Si51", "method": "Quenched from the melt with the learned potential PET-MAD, which also gave the vibrations, and relaxed with its cell in r²SCAN (our DFT code). The gap with vibrations is from one snapshot, so its difference from the gap at rest is noisy. A gap is at Γ. It passes over one filled level for every 20 anions, and up to as many empty ones that are spread over fewer than ten atoms. The optical permittivity is from r²SCAN in VASP.", "check_against_measurements": {"summary": "This method failed its check, against internal photoemission from one group on 12 channels and photoemission from seven groups on silicon. Between channels, a change in the insulator's conduction edge over the channel's valence edge was 0.68 eV off (root mean square), where 0.5 was allowed and predicting no change gives 0.70. A change of insulator was 0.69 eV off for electrons, against 0.64, and 0.87 for holes, against 0.92. Without silica, both were about twice as far off as predicting no change. Against internal photoemission, the conduction edges of insulators other than silica lay 0.5 eV too low on silicon, on average, and 0.5 eV too high on germanium. Barriers for holes were 0.7 eV too high on average, and Al₂O₃'s and HfO₂'s on silicon 0.9 to 2.3 eV too high. Nine of the alloy channels weren't compared, SiGe among them. The channel's gap, which the barrier for electrons subtracts, is unchecked, as are the density, the permittivity and the bonds.", "properties": {}}, "caveats": ["By our own rule, a cell is partly crystallised if its cations' strongest Bragg peak is over half a perfect crystal's. Glassy ones have 0.15 to 0.4 of it, and some lie between.", "The hybrid's gaps of these glasses can miss those of real films by about 2 eV either way. Silica's is 9.9 eV against a measured 8.9 (Afanas'ev and Stesmans, 2000)."], "quench_ps": 13.8, "partly_crystallised": false, "density_g_cm3": 2.853, "optical_permittivity_zz": 3.869, "gap_ev": {"r2scan": 3.452, "hse06": 4.349, "dielectric_dependent_pbe0": 5.179, "dielectric_dependent_pbe0_with_vibrations": 4.735}, "cations": {"Al": {"anions_around": 4.333, "median_bond_angstrom": 1.931}, "Si": {"anions_around": 3.98, "median_bond_angstrom": 1.739}}, "largest_force_left_ev_angstrom": 0.021, "structure_from_learned_potential": {"lattice_angstrom": [[11.519, 0.0, 0.0], [0.0, 11.519, 0.0], [0.0, 0.0, 11.519]], "sites_fractional": [["N", 0.9651, 0.745, 0.0245], ["N", 0.5439, 0.0046, 0.2964], ["N", 0.5367, 0.0453, 0.0424], ["Si", 0.1729, 0.5594, 0.2217], ["Si", 0.2348, 0.9729, 0.494], ["Si", 0.1405, 0.9156, 0.7347], ["N", 0.1495, 0.4247, 0.6654], ["N", 0.3472, 0.0724, 0.4886], ["Si", 0.4411, 0.0937, 0.374], ["N", 0.3744, 0.3673, 0.0297], ["Al", 0.9085, 0.7703, 0.6691], ["Si", 0.5404, 0.6094, 0.4092], ["N", 0.2294, 0.4114, 0.2519], ["Al", 0.6557, 0.436, 0.2735], ["Si", 0.8117, 0.9021, 0.4265], ["N", 0.0418, 0.6201, 0.8628], ["Si", 0.8809, 0.3104, 0.6996], ["Si", 0.184, 0.7303, 0.4313], ["N", 0.0294, 0.5549, 0.2533], ["Si", 0.7343, 0.5144, 0.0349], ["Si", 0.0608, 0.0688, 0.0661], ["Si", 0.4928, 0.4012, 0.1], ["N", 0.6144, 0.5936, 0.5442], ["Si", 0.846, 0.0171, 0.2029], ["N", 0.7886, 0.4506, 0.1684], ["N", 0.6003, 0.8363, 0.647], ["Si", 0.8767, 0.142, 0.9233], ["N", 0.7295, 0.0176, 0.4709], ["N", 0.2089, 0.3643, 0.9014], ["N", 0.8558, 0.6086, 0.4173], ["N", 0.3846, 0.3222, 0.4562], ["N", 0.7852, 0.9136, 0.1063], ["N", 0.1645, 0.2124, 0.0989], ["N", 0.5726, 0.3384, 0.6222], ["N", 0.4734, 0.7407, 0.3715], ["Si", 0.4742, 0.0989, 0.9137], ["N", 0.1815, 0.6101, 0.077], ["Si", 0.3282, 0.8903, 0.847], ["Si", 0.7536, 0.6788, 0.3315], ["Si", 0.423, 0.8161, 0.0986], ["N", 0.8326, 0.713, 0.8092], ["N", 0.9575, 0.1015, 0.1618], ["Al", 0.5709, 0.8468, 0.2998], ["Si", 0.6652, 0.4466, 0.5669], ["N", 0.3391, 0.1624, 0.9245], ["N", 0.9918, 0.4717, 0.0459], ["N", 0.1737, 0.9825, 0.3592], ["N", 0.743, 0.0732, 0.9349], ["N", 0.5005, 0.3661, 0.2368], ["Si", 0.9087, 0.3877, 0.9493], ["N", 0.6482, 0.8573, 0.8976], ["Si", 0.8795, 0.2238, 0.1652], ["N", 0.402, 0.6642, 0.1386], ["N", 0.9833, 0.3215, 0.2333], ["Si", 0.0955, 0.5494, 0.6054], ["Si", 0.6928, 0.1357, 0.8074], ["N", 0.8729, 0.2631, 0.0185], ["N", 0.6449, 0.3976, 0.427], ["Si", 0.3762, 0.3973, 0.3262], ["N", 0.8176, 0.211, 0.7864], ["N", 0.9098, 0.9444, 0.3189], ["Si", 0.317, 0.2147, 0.5395], ["N", 0.4401, 0.4248, 0.7922], ["N", 0.2349, 0.662, 0.3083], ["Si", 0.4844, 0.2929, 0.7346], ["N", 0.9716, 0.3802, 0.809], ["N", 0.0527, 0.7757, 0.3695], ["N", 0.1242, 0.9609, 0.1542], ["Si", 0.5676, 0.6926, 0.6509], ["Si", 0.0826, 0.3439, 0.5495], ["N", 0.4544, 0.9723, 0.8255], ["N", 0.7652, 0.1456, 0.2344], ["Si", 0.2962, 0.7343, 0.6226], ["Si", 0.1189, 0.3452, 0.7865], ["N", 0.5953, 0.6394, 0.7946], ["Si", 0.5379, 0.3064, 0.4784], ["N", 0.223, 0.9976, 0.83], ["Si", 0.6983, 0.7172, 0.8792], ["Si", 0.4623, 0.0294, 0.1722], ["N", 0.1703, 0.2284, 0.5171], ["Si", 0.3069, 0.6617, 0.0141], ["Si", 0.128, 0.31, 0.2013], ["Si", 0.0552, 0.9161, 0.2976], ["N", 0.9597, 0.6109, 0.6418], ["N", 0.0291, 0.4664, 0.4901], ["N", 0.7079, 0.8099, 0.3708], ["N", 0.1324, 0.0051, 0.6068], ["Si", 0.2496, 0.0024, 0.2301], ["N", 0.8, 0.4784, 0.909], ["N", 0.3508, 0.5821, 0.9005], ["N", 0.8076, 0.432, 0.6189], ["Al", 0.9034, 0.5559, 0.7966], ["Si", 0.2672, 0.1359, 0.7932], ["N", 0.3599, 0.918, 0.1784], ["Si", 0.9718, 0.7539, 0.8738], ["Si", 0.8977, 0.5253, 0.5322], ["N", 0.3616, 0.2114, 0.6866], ["N", 0.002, 0.0696, 0.9349], ["N", 0.2566, 0.8144, 0.7379], ["Si", 0.8355, 0.7677, 0.0962], ["N", 0.974, 0.2486, 0.6002], ["Si", 0.7096, 0.9427, 0.5976], ["N", 0.6363, 0.5982, 0.2867], ["N", 0.5575, 0.1999, 0.8346], ["N", 0.418, 0.5339, 0.3644], ["N", 0.6683, 0.0252, 0.7136], ["N", 0.3457, 0.8021, 0.9704], ["N", 0.3565, 0.1178, 0.2453], ["N", 0.1904, 0.6469, 0.5573], ["N", 0.565, 0.8176, 0.1348], ["Si", 0.9621, 0.6664, 0.3209], ["Al", 0.6689, 0.1033, 0.3557], ["Al", 0.5814, 0.6552, 0.1276], ["N", 0.5868, 0.4995, 0.0546], ["Si", 0.0893, 0.1494, 0.6229], ["N", 0.1368, 0.1992, 0.7562], ["N", 0.55, 0.1779, 0.4212], ["Si", 0.9377, 0.4572, 0.1846], ["N", 0.8347, 0.8588, 0.5679], ["N", 0.2745, 0.8291, 0.5009], ["N", 0.0138, 0.848, 0.7674], ["N", 0.7263, 0.6719, 0.0291], ["N", 0.8558, 0.7055, 0.2264], ["Si", 0.4549, 0.5781, 0.7905], ["Si", 0.2664, 0.264, 0.0024], ["N", 0.4197, 0.6604, 0.6659], ["Si", 0.584, 0.917, 0.7739], ["Si", 0.6756, 0.9608, 0.0086], ["Si", 0.3794, 0.6595, 0.2924], ["Si", 0.3387, 0.4358, 0.8994], ["Si", 0.0469, 0.607, 0.0079]]}, "structure_after_r2scan": {"lattice_angstrom": [[11.534, -0.177, -0.043], [-0.177, 11.581, 0.312], [-0.043, 0.312, 11.474]], "sites_fractional": [["N", 0.9697, 0.741, 0.023], ["N", 0.54, 0.004, 0.3001], ["N", 0.5322, 0.0409, 0.0424], ["Si", 0.172, 0.5577, 0.2251], ["Si", 0.2322, 0.9772, 0.4913], ["Si", 0.1429, 0.9165, 0.7305], ["N", 0.1499, 0.4255, 0.6683], ["N", 0.3439, 0.0792, 0.4863], ["Si", 0.4401, 0.0974, 0.3714], ["N", 0.378, 0.3593, 0.0296], ["Al", 0.9107, 0.7697, 0.6683], ["Si", 0.5411, 0.6099, 0.4084], ["N", 0.2278, 0.411, 0.2532], ["Al", 0.6554, 0.4444, 0.2735], ["Si", 0.8103, 0.9021, 0.4289], ["N", 0.0446, 0.6222, 0.8635], ["Si", 0.8802, 0.3118, 0.7017], ["Si", 0.1878, 0.7318, 0.4284], ["N", 0.0272, 0.553, 0.2532], ["Si", 0.7359, 0.5181, 0.0359], ["Si", 0.0587, 0.0712, 0.0672], ["Si", 0.4923, 0.4047, 0.1006], ["N", 0.6132, 0.5951, 0.5457], ["Si", 0.846, 0.0093, 0.202], ["N", 0.7879, 0.4543, 0.1715], ["N", 0.5998, 0.8407, 0.6467], ["Si", 0.8684, 0.1399, 0.927], ["N", 0.7315, 0.0167, 0.468], ["N", 0.2094, 0.3571, 0.9031], ["N", 0.8547, 0.6101, 0.4187], ["N", 0.3887, 0.319, 0.4545], ["N", 0.7901, 0.9086, 0.1041], ["N", 0.1627, 0.2101, 0.1045], ["N", 0.5704, 0.3366, 0.6209], ["N", 0.4742, 0.74, 0.3687], ["Si", 0.4717, 0.0968, 0.9136], ["N", 0.1851, 0.6076, 0.0779], ["Si", 0.3282, 0.8912, 0.8431], ["Si", 0.7556, 0.6835, 0.3307], ["Si", 0.4221, 0.8196, 0.0948], ["N", 0.8349, 0.7132, 0.8096], ["N", 0.96, 0.0983, 0.1659], ["Al", 0.5727, 0.8494, 0.2997], ["Si", 0.6638, 0.448, 0.5673], ["N", 0.3361, 0.1561, 0.9283], ["N", 0.9954, 0.466, 0.0489], ["N", 0.1714, 0.9852, 0.3556], ["N", 0.7349, 0.0657, 0.9365], ["N", 0.4987, 0.3739, 0.24], ["Si", 0.9084, 0.3853, 0.9528], ["N", 0.6445, 0.8529, 0.895], ["Si", 0.8811, 0.2162, 0.1673], ["N", 0.4075, 0.6662, 0.1382], ["N", 0.9807, 0.3154, 0.2361], ["Si", 0.0958, 0.5518, 0.6094], ["Si", 0.6879, 0.1343, 0.8073], ["N", 0.8685, 0.2587, 0.0211], ["N", 0.6462, 0.4035, 0.4281], ["Si", 0.3758, 0.4, 0.3263], ["N", 0.813, 0.2123, 0.7898], ["N", 0.9109, 0.9388, 0.3219], ["Si", 0.3147, 0.2158, 0.5398], ["N", 0.4386, 0.4247, 0.7909], ["N", 0.2355, 0.6607, 0.3087], ["Si", 0.4811, 0.2939, 0.7347], ["N", 0.9709, 0.3794, 0.8123], ["N", 0.0566, 0.7717, 0.3657], ["N", 0.1221, 0.9585, 0.1518], ["Si", 0.5695, 0.6955, 0.6486], ["Si", 0.0833, 0.3501, 0.5515], ["N", 0.4545, 0.9747, 0.8235], ["N", 0.7652, 0.1338, 0.23], ["Si", 0.2983, 0.7393, 0.6219], ["Si", 0.1162, 0.3404, 0.7897], ["N", 0.5984, 0.6381, 0.7935], ["Si", 0.5409, 0.3043, 0.4763], ["N", 0.2228, 0.9943, 0.8281], ["Si", 0.7, 0.7191, 0.8759], ["Si", 0.4603, 0.0269, 0.1726], ["N", 0.1684, 0.2372, 0.5178], ["Si", 0.3115, 0.6576, 0.0128], ["Si", 0.1259, 0.3075, 0.2017], ["Si", 0.054, 0.9144, 0.2963], ["N", 0.9603, 0.6119, 0.6435], ["N", 0.0283, 0.4746, 0.4939], ["N", 0.7092, 0.8104, 0.369], ["N", 0.1328, 0.0106, 0.6035], ["Si", 0.2488, 0.9981, 0.2259], ["N", 0.8038, 0.4806, 0.914], ["N", 0.3557, 0.5777, 0.9032], ["N", 0.8062, 0.4307, 0.6199], ["Al", 0.9058, 0.5576, 0.7997], ["Si", 0.2638, 0.1361, 0.7956], ["N", 0.3571, 0.9128, 0.1771], ["Si", 0.9748, 0.7527, 0.8728], ["Si", 0.8976, 0.5276, 0.5357], ["N", 0.3582, 0.2115, 0.6876], ["N", 0.9956, 0.0745, 0.9374], ["N", 0.2588, 0.8184, 0.7331], ["Si", 0.8424, 0.7685, 0.0928], ["N", 0.9731, 0.2529, 0.6038], ["Si", 0.7115, 0.9463, 0.5997], ["N", 0.6365, 0.6046, 0.2848], ["N", 0.5556, 0.1991, 0.8327], ["N", 0.4177, 0.534, 0.3656], ["N", 0.6678, 0.0295, 0.7095], ["N", 0.3465, 0.7999, 0.9668], ["N", 0.358, 0.1128, 0.2384], ["N", 0.1938, 0.6494, 0.5596], ["N", 0.5687, 0.8276, 0.1267], ["Si", 0.9639, 0.6625, 0.3194], ["Al", 0.6674, 0.1019, 0.3525], ["Al", 0.5852, 0.6612, 0.1253], ["N", 0.5876, 0.5056, 0.054], ["Si", 0.0872, 0.1526, 0.6236], ["N", 0.1339, 0.197, 0.7585], ["N", 0.5536, 0.1812, 0.4134], ["Si", 0.9371, 0.4525, 0.187], ["N", 0.8321, 0.8604, 0.5721], ["N", 0.2755, 0.835, 0.4968], ["N", 0.0161, 0.8486, 0.7635], ["N", 0.729, 0.6752, 0.0283], ["N", 0.8589, 0.708, 0.2265], ["Si", 0.4571, 0.5775, 0.7906], ["Si", 0.2686, 0.2562, 0.0061], ["N", 0.4211, 0.6656, 0.6665], ["Si", 0.5812, 0.919, 0.7721], ["Si", 0.6652, 0.9465, 0.0161], ["Si", 0.3792, 0.6596, 0.2921], ["Si", 0.3385, 0.4318, 0.8991], ["Si", 0.0502, 0.6045, 0.0094]]}, "run_times": ["r²SCAN and HSE06 on the channel's crystal in our DFT code (8 atoms): 91 s on 16 vCPUs (AMD EPYC).", "melt, quench and vibrations of the glass with PET-MAD, 6 runs (131 atoms): 1,105 to 1,220 s each on 4 vCPUs (Intel Xeon).", "r²SCAN relaxation of the glass in our DFT code, 6 runs (131 atoms): 86 to 969 s each on 16 vCPUs (AMD EPYC, Intel Xeon).", "levels of the glass in our DFT code, once with HSE06 and twice with dielectric-dependent PBE0, 6 runs (131 atoms): 149 to 343 s each on 16 vCPUs (AMD EPYC, Intel Xeon).", "melt and quench of the insulator on the channel with PET-MAD, 10 runs (280 atoms): 1,093 to 2,059 s each on 16 vCPUs (AMD EPYC).", "r²SCAN relaxation of the stack in our DFT code, 10 runs (280 atoms): 195 to 522 s each on 16 vCPUs (AMD EPYC, Intel Xeon)."]}